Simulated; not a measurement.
{"formula": "Ca2MgIrO6", "space_group": "C2/m", "property": "magnetocrystalline anisotropy and orbital moments", "method": {"name": "r²SCAN with spin–orbit coupling, in the projected form, by second variation", "program": "dft", "known_error": "Our tests hardly cover such a crystal, and so don't give its error. r²SCAN has no unique form for spins that can tilt. On 60 random magnets with small cells, in the DFT code but with older PAW data and coarser k-meshes, the spin–orbit part in its multicollinear form, which we trust less, differed from the projected form's by a median of 21%, and had the other sign for 6. In the projected form, second variation came within 10% of self-consistent runs for 56 of the 58 of those that had both."}, "notes": ["These values belong to the calculated collinear order, which may well not be the real one, and another order would have others.", "With so heavy an element, second variation can be a third off a self-consistent result.", "With 4d and 5d ions we have set three insulators against measurements, whose sizes are uncertain by a factor of two or three. For SrRu₂O₆ and NaOsO₃ r²SCAN gave the measured easy axis, but a smaller size, by up to about five times, or fifteen with canting left out. For (NH₄)₂ReF₆, with rubidium standing in for its ammonium, it gave about twice the size that a powder's susceptibility suggests, and the other sign.", "An element's sites are numbered as they come in the structure.", "The remaining notes are on the crystal's structure and ground state.", "The magnetic orders were compared without spin–orbit coupling, which is strong on Ir, and can change which is lowest.", "r²SCAN can choose the wrong magnetic order, or give one to a crystal that really has none."], "caution": "The crystal's structure or ground state is in some doubt; see the notes after the results.", "values": {"anisotropy_constant_MJ_per_m3": 2.74, "anisotropy_energy_meV_per_magnetic_atom": 2.0, "easy_axis": "[0.01 1 0.57]", "hard_axis": "[1 0.95 −0.72]", "direction_is_clear_of_the_known_error": null, "orbital_moments_μB": {"spins along [0.01 1 0.57]": {"Ir": -0.03, "O1": 0.025, "O2": 0.006}, "spins along [0.54 −0.28 1]": {"Ir": -0.023, "O1": -0.009, "O2": 0.02}}}, "structure": {"cell": {"a": 9.408, "b": 5.45, "c": 5.49, "beta": 125.09}, "sites": [["Ca", "4i", 0.2491, 0, 0.7332], ["Mg", "2a", 0, 0, 0], ["Ir", "2d", 0, 0.5, 0.5], ["O", "4i", 0.2602, 0, 0.1656], ["O", "8j", 0.0523, 0.2546, 0.3112]], "relaxed_in": "r²SCAN", "starting_structure": "a calculated one from the Alexandria database"}, "ground_state": {"method": "r²SCAN", "program": "dft", "energy_above_hull_meV_per_atom": 20, "magnetic_order": "antiferromagnetic"}, "notes_on_the_results": {"notes": ["In the calculated order, spins are opposed in 2/3 of the Ir–Ir pairs at 5.44 Å and in 2/3 at 5.48 Å. The real crystal's pattern can be another.", "These values may be far off, even in sign, since it is an insulator whose Ir has a d orbital of the minority spin that is 53% full.", "Spin–orbit coupling is added to the collinear state by second variation. In r²SCAN the spin moments within atomic spheres are Ir ±1.14, O1 ±0.18, O2 ±0.15 μB. Without spin–orbit coupling, and on a rough k-mesh, the gap is about 0.5 eV.", "The easiest direction comes out as [0.01 1 0.57]. Spins along [0.54 −0.28 1] cost 1.97 meV per magnetic atom more, and along [1 0.95 −0.72], the hardest, 3.99. The barrier between the first two is K = 2.74 MJ/m³.", "In meV per magnetic atom, the energy along [0.54 −0.28 1] less that along [0.01 1 0.57] is made of +1.98 from spin–orbit coupling in second variation and −0.01 from the dipolar fields between the atoms (without a sample's shape). Half the change in each element's spin–orbit energy is Ca −0.01, Mg +0.00, Ir +0.99, O +0.03. That splits what two elements cause together equally between them, and would add up to the first part if second order were exact. Here the shares add up to +1.01, which is far from it, so they are at best a rough guide to which element causes the anisotropy.", "Orbital moments are means over a site's atoms, projected on orthogonalised (Löwdin) atomic orbitals, in second variation, and positive where parallel to the atom's spin.", "The dipolar part is summed over the spin density of the run without spin–orbit coupling. It leaves out each atom's field on itself, taking an atom to be all the points that lie nearest to it.", "In its projected form, r²SCAN sees the spin density only along the direction that is being tested, so a tilt of the spins away from that direction has no exchange field.", "The finest k-mesh has 512 points, with a smearing of 0.05 eV. The directions are compared by their free energies at that smearing. The PAW data and the cutoff, of 627 eV, are the defaults of the DFT code.", "The anisotropy is for 0 K, and includes the dipolar energy. We haven't tested the orbital moments against measurements. The anisotropy belongs to the distorted crystal, and can be quite different in space group R-3, with which the relaxation began.", "The remaining notes are on the crystal's structure and ground state.", "The crystal's relaxation began in space group R-3 with 10 atoms in the primitive cell, and didn't keep that symmetry.", "The crystal lies 20 meV per atom above another structure of this formula, one from Alexandria in space group P2_1/c.", "Without a U, the gap in r²SCAN of a compound with moments on an open d shell can be several times too narrow."]}, "run_times": {"this_property": ["r²SCAN single point (20 atoms, 64 k-points, spin-polarised): 85 s on 4 vCPUs (Intel Xeon).", "NumPy and SciPy, dipolar sum over the spin density: 25 s on 4 vCPUs (Intel Xeon).", "r²SCAN single point with force-theorem magnetic anisotropy, continued from the converged state, 2 runs (20 atoms, 64 k-points, spin-polarised): 2.8 min and 11 min (512-point k-mesh for the non-self-consistent bands) on 4 vCPUs (Intel Xeon).", "Together these used 64 vCPU-minutes."]}}